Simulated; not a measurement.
{"formula": "Cu3TaSe2S2", "space_group": "Cmm2", "property": "spin–orbit splittings at the band edges", "method": {"name": "r²SCAN with spin–orbit coupling", "program": "dft", "known_error": "In our tests on 11 semiconductors with no atom heavier than tellurium, r²SCAN's split-off energies were typically 5% under the measured ones (in Carrier and Wei, arXiv:cond-mat/0403409), while its gaps are usually too narrow, and its spin splittings have had only one test against measurement (Sakano et al., arXiv:1205.3005)."}, "notes": ["The bands, and so the gap, were made self-consistent with spin–orbit coupling, with no atom moved.", "Coordinates of k are in the reciprocal axes of the conventional cell.", "The remaining notes are on the crystal's structure and ground state.", "r²SCAN puts Cu's and Ag's filled d levels too high, so such a compound's gap is typically 0.6 to 1.1 eV too narrow, and can close."], "values": {"r²SCAN_gap_without_the_coupling_eV": 1.88, "r²SCAN_gap_with_the_coupling_eV": 1.85, "valence_top_at": "near k = (0, 0.98, 0.5)", "conduction_bottom_at": "near k = (0.04, 0, 0.5)", "valence_spin_splitting_meV": 3, "valence_spin_splitting_coefficient_α_eV_Å": 0.1, "conduction_spin_splitting_meV": 21, "conduction_spin_splitting_coefficient_α_eV_Å": 0.32}, "structure": {"cell": {"a": 7.772, "b": 8.015, "c": 5.574}, "sites": [["Cu", "2a", 0, 0, 0], ["Cu", "4c", 0.25, 0.25, 0.4826], ["Ta", "2a", 0, 0, 0.4961], ["Se", "4d", 0.258, 0, 0.7446], ["S", "4e", 0, 0.2335, 0.2534]], "relaxed_in": "r²SCAN", "starting_structure": "a calculated one from the Materials Project"}, "ground_state": {"method": "r²SCAN", "program": "dft", "energy_above_hull_meV_per_atom": 0, "magnetic_order": "none"}, "notes_on_the_results": {"notes": ["Without the coupling, the valence edge at the zone-boundary point k = (0, 1, 0.5) has three levels within 56 meV. With it, the second pair of levels there lies 37 meV lower than the first, and the third 76 meV lower. The closest fit to one threefold level has a split-off energy of 41 meV, with the reverse of the coupling's sign in p orbitals. That doesn't count as a value, since unrelated levels can fit so small an energy by chance.", "Without the coupling, the conduction edge isn't a threefold level that lies clear of the other bands, so it gets no split-off energy.", "Spins at the valence edge: the band's two branches lie 3.4 meV apart. The edge lies 0.016 Å⁻¹ from the zone-boundary point k = (0, 1, 0.5), where time reversal makes them meet, and under 1 meV higher than the band there. Near that point they part by 2αk, with a linear coefficient α of 0.10 eV Å along [0 1 0], under 0.05 along [1 0 0], and next to nothing at right angles to both. The spins keep mostly to one axis, along [1 0 0]. Their component along it makes up 98% of their squared length, with each direction of k weighted by its splitting squared. But the spin–orbit field that splits the branches keeps less to one axis than the spins do, since they follow it more fully along some axes than along others. The field's share, which is the largest α² over the sum of α² along α's three principal axes, is 88%, and counts as the overall share. Rashba's pattern makes up 64% of the spins' squared length, with the same weights.", "Spins at the conduction edge: the band's two branches lie 21 meV apart. The edge lies 0.034 Å⁻¹ from the zone-boundary point k = (0, 0, 0.5), where time reversal makes them meet, and 4.9 meV lower than the band there. Near that point they part by 2αk, with a linear coefficient α of 0.32 eV Å along [1 0 0], 0.17 along [0 1 0], and next to nothing at right angles to both. The spins turn the opposite way to k as k goes round the point, in Dresselhaus's pattern. Their component along any one axis makes up at most 78% of their squared length, with each direction of k weighted by its splitting squared. Rashba's pattern makes up 9% of the spins' squared length, with the same weights."]}, "run_times": {"this_property": ["r²SCAN+SOC single point with band energies (8 atoms, 48 k-points, with a search for the band edges over many further k-points): 28 s on 16 vCPUs (AMD EPYC)."]}}